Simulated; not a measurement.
{"formula": "Ca3Zn8", "space_group": "Immm", "property": "surface energy and work function", "of": {"face": "(1 0 0)", "termination": "Ca3Zn8, with Ca3Zn8 at 1.97 Å beneath it as cut"}, "method": {"name": "r²SCAN on a slab", "program": "dft", "known_error": "In our r²SCAN tests, work functions were 0.2 eV too low on average and up to 0.7 (37 faces of 16 crystals), and five elements' mean surface energies within 21% of measurement; compounds' are untested."}, "notes": ["The surface stress is rough: in our test on one face of a metal, it went from 0.8 to 1.9 N/m with the mesh and the thickness.", "The cut breaks 31.9 Ca–Zn (3.14 to 3.29 Å) and 7.1 Zn–Zn (2.53 to 2.92 Å) bonds per nm², for the two new faces together.", "The slab is bare and stoichiometric. A learned potential (PET-OMat) chose its cut and starting positions, from which r²SCAN relaxed it. A reconstruction may have been missed, and no other thickness was tried."], "values": {"surface_energy_J_per_m2": 0.86, "work_function_eV": 3.34, "tensile_surface_stress_averaged_over_directions_N_per_m": 0.3, "outer_atoms_move_out_from_slab_middle_A": {"Ca": -0.06, "Zn": {"least": -0.24, "greatest": -0.01}}}, "structure": {"cell": {"a": 3.945, "b": 4.295, "c": 26.316}, "sites": [["Ca", "2a", 0, 0, 0], ["Ca", "4j", 0.5, 0, 0.3515], ["Zn", "4i", 0, 0, 0.2528], ["Zn", "4i", 0, 0, 0.4515], ["Zn", "4j", 0.5, 0, 0.0974], ["Zn", "4j", 0.5, 0, 0.1927]], "relaxed_in": "r²SCAN", "starting_structure": "a calculated one from the Alexandria database", "slab": {"atoms": 66, "thickness_A": 11.8, "surface_cell": {"a": 4.29, "b": 26.32, "gamma": 90.0}}}, "ground_state": {"method": "r²SCAN", "program": "dft", "energy_above_hull_meV_per_atom": 30, "magnetic_order": "none"}, "run_times": {"this_property": ["The learned potential PET-OMat, first guess at the structure, which DFT may not use (11 atoms): 9 s on 4 vCPUs (AMD EPYC).", "The learned potential PET-OMat, screening and relaxations of candidate slabs, 4 runs (at most 112 atoms): from 45 s (1 face) to 7.8 min (15 faces) on 16 vCPUs (AMD EPYC), summing to 11 min.", "r²SCAN relaxation in a fixed cell, 4 runs (cell with vacuum, 4 steps): from 20 s (11 atoms, 90 k-points) to 3.6 min (66 atoms, 18 k-points) on 16 vCPUs (Intel Xeon), summing to 6.0 min.", "r²SCAN single point, 5 runs: from 55 s (11 atoms, 910 k-points) to 2.5 min (11 atoms, 1,287 k-points) on 16 vCPUs (Intel Xeon), summing to 8.5 min.", "r²SCAN single point, 2 runs (11 atoms, 182 k-points, cell with vacuum): 59 to 70 s each on 4 vCPUs (Intel Xeon).", "Together these used 6.9 vCPU-hours.", "These runs were for 4 cuts of its faces together."]}}